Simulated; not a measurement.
{"formula": "CaTiSiO5", "space_group": "C2/c", "property": "the elastic constants, and the bulk, shear and Young's moduli", "method": {"name": "small strains, starting from the crystal as relaxed in MS2", "program": "VASP 6.6.1", "run_in": "MS2", "as_run": ["VASP strained the relaxed crystal, in MS2."], "in_general": "The cell is strained slightly along each independent direction, its atoms are relaxed, and the elastic constants are read from the stresses, in the ground state's own method and magnetic order. The moduli are Hill's means for a dense polycrystal at 0 K. They say how a perfect crystal gives at first, and nothing of when it yields or breaks. Our DFT code, VASP or ABINIT gives the forces and stresses, and our own scripts fit the constants to them. Outside our DFT code they also relax the atoms, and they correct VASP's stress for its cutoff."}, "notes": ["VASP strained the relaxed crystal, in MS2."], "caution": "Some of these results are doubtful; see the notes after them.", "structure": {"cell": {"a": 6.578, "b": 8.695, "c": 7.044, "beta": 113.88}, "sites": [["Ca", "4e", 0, 0.3297, 0.25], ["Ti", "4a", 0, 0, 0], ["Si", "4e", 0, 0.6813, 0.25], ["O", "4e", 0, 0.0702, 0.25], ["O", "8f", 0.1013, 0.2126, 0.6166], ["O", "8f", 0.1854, 0.4352, 0.9102]], "relaxed_in": "MS2", "starting_structure": "a calculated one from the Materials Project"}, "values": {"bulk_modulus_in_GPa": null, "shear_modulus_in_GPa": null, "Young's_modulus_in_GPa": null}, "notes_on_the_results": {"notes": ["Stiffness: no reliable result. Two cells with opposite strains lie on average 0.09 meV per atom lower than they would if their stress were linear in the strain, so the stresses give no reliable elastic constants. That happens where the atoms are about to shift off their places, and any strain of that kind tips them.", "A linear fit to the stresses all the same gives, in GPa, C₁₁ = 203, C₁₂ = 80.0, C₁₃ = 64.1, C₂₂ = 326, C₂₃ = 89.9, C₃₃ = 251, C₄₄ = 54.0, C₅₅ = 104, C₆₆ = 72.6, C₁₅ = 46.2, C₂₅ = 7.7, C₃₅ = −18.0, C₄₆ = 23.6 (atoms relaxed under strains of about 1%, x along a and y in the plane of a and b). Hill's mean of those gives a bulk modulus of 134 GPa and a shear modulus of 75.1 GPa. These numbers may be far off, and don't count as results."]}, "run_times": {"this_calculation": ["The learned potential PET-OMat, finite-difference Hessian to precondition DFT's relaxation, 9 runs (16 atoms): 11 to 14 s each on 4 vCPUs (AMD EPYC), summing to 1.9 min.", "VASP, MS2 relaxation in a fixed cell for the elastic constants, 9 runs (16 atoms, 96 k-points): from 3.3 min (2 steps) to 11 min (4 steps) on 16 vCPUs (AMD EPYC), summing to 61 min.", "Together these used 16 vCPU-hours."]}}